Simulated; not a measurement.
{"formula": "Cd4As2I3", "space_group": "Pa-3", "property": "relaxed structure and ground state", "method": {"name": "r²SCAN0", "program": "dft", "in_general": "The crystal is relaxed with density functional theory in a plane-wave PAW code, using r²SCAN0, a hybrid of r²SCAN with a quarter of exact exchange, with spin. DFT starts from a learned potential's guess (PET-MAD or PET-OMat) where that lies near the starting structure, and from the starting structure too where the guess goes far. A few collinear magnetic orders are tried wherever a moment survives, and the relaxation keeps the starting symmetry unless such an order lowers it. All this is at 0 K, for perfectly ordered crystals, without zero-point energy, spin–orbit coupling, a Hubbard U or long-range dispersion forces. Here r²SCAN relaxes each crystal first and searches its magnetic orders. r²SCAN0 then relaxes it again on a coarser k-mesh, and its energy is corrected to the usual mesh by the change that r²SCAN shows between the two. In HSE06, where we tested it, that leaves an error of about 2 meV per atom in an insulator, and up to 20 in a metal. Where both functionals give a crystal no moments and a gap of over 0.15 eV, and r²SCAN shows that the coarser mesh displaces its structure, that is corrected in the same way.", "caveats": ["r²SCAN0 is meant for wide gaps. In our tests, those that it put under 5 eV were 0.8 eV too wide on average.", "Spin–orbit coupling, which is left out, may narrow this gap. In our tests on 207 iodides, pooled over methods from PBE and r²SCAN to hybrids and G₀W₀, it took 0.2 eV off the gap in the median, and up to 0.5."]}, "values": {"volume_Å3_per_atom": 31.2, "density_g_per_cm3": 5.8, "formation_energy_eV_per_atom": -0.545, "band_gap_eV": 3.08, "least_direct_gap_eV": 3.08, "magnetic_order": "none"}, "structure": {"cell": {"a": 13.096}, "sites": [["Cd", "8c", 0.2207, 0.2207, 0.2207], ["Cd", "24d", 0.0006, 0.2437, 0.537], ["As", "8c", 0.1074, 0.1074, 0.1074], ["As", "8c", 0.4468, 0.4468, 0.4468], ["I", "24d", 0.0624, 0.7391, 0.6849]], "relaxed_in": "r²SCAN0", "starting_structure": "a measured one from the Crystallography Open Database", "before_relaxation": {"space_group": "Pa-3", "cell": {"a": 12.993}, "sites": [["Cd", "8c", 0.2176, 0.2176, 0.2176], ["Cd", "24d", 0.0048, 0.2417, 0.5341], ["As", "8c", 0.1033, 0.1033, 0.1033], ["As", "8c", 0.4467, 0.4467, 0.4467], ["I", "24d", 0.0631, 0.7433, 0.6862]]}}, "measured": ["Measured at an unlisted temperature: a = 12.993 Å (Gallay et al., Acta Crystallographica B, 1975; COD 1001624). The relaxed volume is 2.4% larger. In the measured cell, the relaxed fractional coordinates put every atom within 0.10 Å of its measured place."], "notes_on_the_results": {"notes": ["Relaxed Cd₄As₂I₃: space group Pa-3, 72 atoms in the primitive cell, 31.20 Å³ per atom, 5.80 g/cm³", "Neighbours: Cd1 has 1 As at 2.57 Å and 3 I at 2.93 Å [CdAsI₃, with angles of 91 and 125°]. Cd2 has 2 As at 2.57 and 2.60 Å (148° apart) and 4 I (2 at 3.03 to 3.29 and 2 at 3.73 to 3.74 Å) [1 more I at 4.48 Å]. As1 has 4 Cd at 2.57 Å. As2 has 1 As at 2.41 Å and 3 Cd at 2.60 Å. I has 5 Cd (3 at 2.93 to 3.29 and 2 at 3.73 to 3.74 Å). The shortest Cd–Cd distance is 3.78 Å.", "Formation energy: −0.545 eV per atom, from hcp Cd (space group P6_3/mmc), grey As (space group R-3m) and solid I₂ (space group Cmce).", "Magnetism: no moments.", "r²SCAN had relaxed the crystal to 31.51 Å³ per atom.", "Band gap (r²SCAN0): 3.08 eV, direct, at Γ. Spin–orbit coupling, which is left out, may narrow this gap. In our tests on 207 iodides, pooled over methods from PBE and r²SCAN to hybrids and G₀W₀, it took 0.2 eV off the gap in the median, and up to 0.5. On this structure r²SCAN's gap is 1.82 eV, and direct. r²SCAN0 is meant for wide gaps. In our tests, those that it put under 5 eV were 0.8 eV too wide on average."]}, "run_times": {"this_calculation": ["The learned potential PET-MAD, first guess at the structure, which DFT may not use (72 atoms): 12 s on 4 vCPUs (Intel Xeon).", "r²SCAN single point, 4 runs (72 atoms): from 33 s (4 k-points, spin-polarised) to 50 s (3×3×3 k-mesh) on 16 vCPUs (AMD EPYC), summing to 2.5 min.", "r²SCAN single point, 2 runs (72 atoms, 1 k-point): 31 s each on 4 vCPUs (AMD EPYC).", "r²SCAN relaxation, 3 runs (72 atoms): from 21 s (1 k-point, 6 steps) to 59 s (3×3×3 k-mesh, 5 steps) on 16 vCPUs (AMD EPYC), summing to 2.0 min.", "r²SCAN0 relaxation (72 atoms, 1 k-point, 6 steps): 2.5 min on 32 vCPUs (Intel Xeon).", "r²SCAN0 single point, 2 runs (72 atoms): 35 s (1 k-point) and 2.5 min (4 k-points) on 32 vCPUs (AMD EPYC).", "r²SCAN single point with band energies, 2 runs (72 atoms, 4 k-points): 21 s (bands at 2 k-points) and 45 s (bands at 6 k-points) on 16 vCPUs (AMD EPYC).", "Together these used 4.6 vCPU-hours."]}}